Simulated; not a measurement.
{"formula": "NaPdBr4", "space_group": "P2_1/c", "property": "band gap", "method": {"name": "HSE06, without phonons or spin–orbit coupling", "program": "dft", "known_error": "In our one test on a magnet of a 4d or 5d metal HSE06's gap was about 2 eV wider than the measured one, and in 44 magnetic insulators of 3d metals it missed by 0.7 eV on average."}, "notes": ["Whether the gap is direct is judged in the zone of the magnetic cell, which is 4 times as large as the crystal's primitive cell and folds its bands.", "The remaining notes are on the crystal's structure and ground state.", "r²SCAN+rVV10 can choose the wrong magnetic order, or give one to a crystal that really has none."], "values": {"band_gap_eV": 1.5, "gap_type": "indirect, but nearly direct", "least_direct_gap_eV": 1.52, "sizes_of_the_largest_moments_within_atomic_spheres_μB": {"Pd": 0.53, "Br": 0.16}}, "structure": {"cell": {"a": 7.028, "b": 3.911, "c": 12.121, "beta": 105.39}, "sites": [["Na", "2a", 0, 0, 0], ["Pd", "2d", 0.5, 0, 0.5], ["Br", "4e", 0.1594, 0.0012, 0.3716], ["Br", "4e", 0.413, 0.0421, 0.1233]], "relaxed_in": "r²SCAN+rVV10", "starting_structure": "a calculated one from the Alexandria database"}, "ground_state": {"method": "r²SCAN+rVV10", "program": "dft", "energy_above_hull_meV_per_atom": 37, "band_gap_eV": 0.64, "magnetic_order": "antiferromagnetic"}, "run_times": {"this_property": ["HSE06 single point with band energies (48 atoms, 4 k-points, bands at 10 k-points, spin-polarised): 4.1 min on 32 vCPUs (Intel Xeon)."]}}